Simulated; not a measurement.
{"formula": "Sr2PtGe", "space_group": "P2_1/m", "property": "orbital make-up of the electronic states", "method": {"name": "r²SCAN, with Löwdin's projections of the states", "program": "our DFT code", "known_error": "In our tests on 61 crystals, our DFT code and VASP agreed within 0.05 eV on a centre and 1 point on a share nine times in ten, but another choice of orbitals often changes a share by 10 to 60% of itself, and typically moves a centre by 0.1 eV, or by 0.3 for an early metal's d and 0.7 for a metal's p."}, "notes": ["Our DFT code projects the states on free atoms' orbitals, made orthogonal by Löwdin's method, and our own script averages over energy, so counts and shares are approximate.", "A shell's centre is the mean energy of the middle 80% of its filled states, over all its element's atoms, and its marks are the means around their 10% and 90% points. Its count includes its share of the bonds, so a formally empty shell has one too.", "Energies are from the Fermi level, and states are counted down to −12 eV, or −17 for Ge 4s and Ge 4p. A shell may have gaps between its marks, so its centre is a mean and needn't be a level. Weight in a distant band can pull a mark far out, and the centre too.", "Densities of states are of both spins, and are converged to about 5%, except beside narrow peaks and in dips. Those at the Fermi level are averaged over about 0.1 eV, so beside a steep edge they take in its tail.", "The rest of the states lies in shells that aren't named, such as most elements' outer s, or in no orbital, as between the atoms. Most metals' empty p shells aren't projected on, so their neighbours' counts and shares take in part of that weight.", "The empty d shell of Sr is projected on for the shares, and not for the counts.", "The d shell of Sr is wide enough to take in part of the neighbours' states, so its weight at the Fermi level can be too high.", "These states are calculated without spin–orbit coupling, which would split Pt 5d."], "values": {"filled_shells": {"Pt 5d": {"electrons_per_atom": 9.4, "centre_eV": -3.14, "lower_mark_eV": -4.0, "upper_mark_eV": -2.0}, "Ge 4s": {"electrons_per_atom": 1.6, "centre_eV": -8.48, "lower_mark_eV": -9.2, "upper_mark_eV": -4.0}, "Ge 4p": {"electrons_per_atom": 3.8, "centre_eV": -2.15, "lower_mark_eV": -4.5, "upper_mark_eV": -0.4}}, "states_at_the_fermi_level_per_eV_per_atom": 0.25, "mean_states_per_eV_per_atom_in_ranges_from_the_fermi_level": {"−1.5 to 0 eV": 0.52, "−0.3 to 0 eV": 0.32, "0 to 0.3 eV": 0.37, "0 to 1.5 eV": 0.57}, "shares_at_the_fermi_level_percent": {"Ge 4p": 37, "Sr 4d": 33, "Pt 5d": 14, "Ge 4s": 1, "the rest": 16}, "states_at_the_fermi_level_per_eV_per_atom_of_its_element": {"Sr 4d": 0.16, "Pt 5d": 0.14, "Ge 4s": 0.008, "Ge 4p": 0.37}}, "structure": {"cell": {"a": 5.727, "b": 4.621, "c": 8.797, "beta": 101.54}, "sites": [["Sr", "2e", 0.2117, 0.25, 0.4303], ["Sr", "2e", 0.7238, 0.25, 0.9238], ["Pt", "2e", 0.1795, 0.25, 0.7726], ["Ge", "2e", 0.6768, 0.25, 0.2704]], "relaxed_in": "r²SCAN", "starting_structure": "a calculated one from the Alexandria database"}, "ground_state": {"method": "r²SCAN", "program": "our DFT code", "energy_above_hull_meV_per_atom": 21, "magnetic_order": "none"}, "notes_on_the_results": {"notes": ["Within 1.5 eV of the Fermi level the density of states, per eV and atom and averaged over about 0.1 eV, is highest (0.86) at +0.95 eV. It stays above half of that from +0.23 to +1.38 eV. Within 1.5 eV of the Fermi level it is lowest (0.20) at −0.10 eV."]}, "run_times": {"this_property": ["Our DFT code, r²SCAN single point with density of states, 2 runs (8 atoms, 224 k-points, 1,344-point k-mesh for the density of states): 30 to 40 s each on 16 vCPUs (AMD EPYC).", "Of these, the runs added for the analysis of the shells (methods run: r²SCAN) used 11 vCPU-minutes.", "Of these, the runs added for the analysis of the Fermi level (methods run: r²SCAN) used 8.0 vCPU-minutes.", "A calculation may also rest on runs that weren't added for it."]}}